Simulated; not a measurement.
{"formula": "Zr2PdPt5", "space_group": "Pbam", "property": "electric field gradients and quadrupole couplings", "method": {"name": "r²SCAN", "program": "our DFT code", "known_error": "These runs use's own PAW data, which differ from the ground state's."}, "notes": ["The gradients are for atoms at rest. Vzz is the tensor's principal value of largest size. A coupling is the size of eQVzz/h, for the isotope's tabulated quadrupole moment Q (Stone, IAEA, INDC(NDS)-0833, 2021). A site's number counts its element's sites in the structure's order.", "Spin–orbit coupling is left out, which can move the gradients at and beside Pt. In our tests it moved some heavy elements' by next to nothing, and Bi's in Bi₂Se₃ by over half."], "caution": "Some of these results are doubtful; see the notes after them.", "structure": {"cell": {"a": 5.677, "b": 11.359, "c": 4.023}, "sites": [["Zr", "4g", 0.2491, 0.375, 0], ["Pd", "2b", 0, 0, 0.5], ["Pt", "2d", 0, 0.5, 0.5], ["Pt", "4g", 0.2494, 0.1244, 0], ["Pt", "4h", 0.0002, 0.7498, 0.5]], "relaxed_in": "r²SCAN", "starting_structure": "a calculated one from the Alexandria database"}, "values": {"sites": {"Zr": {"Vzz_1e21_V_per_m2": -0.72, "asymmetry": 0.37, "isotope": "91Zr", "quadrupole_coupling_size_MHz": 3.09, "highest_NQR_line_MHz": 0.902}, "Pd": {"Vzz_1e21_V_per_m2": -6.45, "asymmetry": 0.05, "isotope": "105Pd", "quadrupole_coupling_size_MHz": 103, "highest_NQR_line_MHz": 30.8}, "Pt1": {"Vzz_1e21_V_per_m2": -11.3, "asymmetry": 0.4, "Vzz_axis": "at 45° to its shortest bond (to Pt)"}, "Pt2": {"Vzz_1e21_V_per_m2": -10.9, "asymmetry": 0.25, "Vzz_axis": "along c"}, "Pt3": {"Vzz_1e21_V_per_m2": -10.1, "asymmetry": 0.06, "Vzz_axis": "at 45° to its shortest bond (to Pt)"}}}, "ground_state": {"method": "r²SCAN", "program": "our DFT code", "energy_above_hull_meV_per_atom": 6, "magnetic_order": "none"}, "notes_on_the_results": {"notes": ["By Löwdin's projections in our DFT code, Pt1's d orbitals hold 8.99 electrons, and dxy + dx²−y² − (dxz + dyz)/2 − dz² is −0.03, with z along the axis of Vzz; Pt2's d orbitals hold 8.99 electrons, and dxy + dx²−y² − (dxz + dyz)/2 − dz² is −0.03, with z along the axis of Vzz; Pt3's d orbitals hold 8.98 electrons, and dxy + dx²−y² − (dxz + dyz)/2 − dz² is −0.03, with z along the axis of Vzz. These counts move charge from anions to cations, so they compare only between sites with like neighbours, and to about 0.03 electron. A positive imbalance makes Vzz more positive, but uneven p orbitals, which aren't counted, often outweigh it.", "The gradient at Pd, Pt1, Pt2 and Pt3 is what is left of large parts that cancel. In our repeats of gradients over 0.3 × 10²¹ V/m² that passed our other checks, our DFT code's and VASP's sizes differed by over a quarter at 3 of 36 sites of Pd.", "At Zr and Pd, a coarser mesh of k-points may change the gradient by up to a quarter, or by 0.04 × 10²¹ V/m² where it is small.", "We haven't compared a gradient at Pt1, Pt2 and Pt3 with measurement, so the known error doesn't cover it."]}, "run_times": {"this_property": ["Our DFT code, r²SCAN single point with electric field gradients (16 atoms, 704 k-points): 2.8 min on 4 vCPUs (Intel Xeon).", "Our DFT code, r²SCAN single point with electric field gradients on a coarser k-mesh as a check (16 atoms, 324 k-points): 2.0 min on 4 vCPUs (Intel Xeon).", "Our DFT code, r²SCAN single point (16 atoms, 324 k-points): 25 s on 16 vCPUs (Intel Xeon).", "Together these used 26 vCPU-minutes."]}}